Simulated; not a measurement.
{"series": "Responses to fields and strains: Fluorite oxides with 4 Y on cation sites and 4 Ta on cation sites, in a cell of 32 formula units, stress-free", "what_changes": "the host", "about": "These values are gathered from the members' own records, and the series may have further members that aren't given here. A pair of members is compared in the methods that have both. The methods disagree on it if two put it in opposite orders, each by more than any stated margin, and it's otherwise too close to tell if one is within that margin. Signs are counted likewise. A percentage is null where the mean size is within the margin. Agreement between methods doesn't show that they're right.", "quantities": [{"quantity": "the polar phase's mean static permittivity", "methods_and_checks": ["DFT, for one domain at 0 K, from structures that the learned potential PET-MAD proposed. Each functional has its own relaxations. Against measurements, the static permittivity of stress-free cells in r²SCAN+rVV10 had errors of −31 to +145% (8 values) in HfO2 and its alloys and −11 to +27% (6 values) in ZrO2 and its alloys."], "members": [{"member": "Hf0.5Zr0.5O2", "r²SCAN+rVV10": 24.1, "r²SCAN": 25.2, "PBEsol": 25.4, "LDA": 23.7, "HSE06": 24.2}, {"member": "HfO2", "r²SCAN+rVV10": 22.5, "r²SCAN": 23.4, "PBEsol": 23.8, "LDA": 22.4, "HSE06": 22.6}, {"member": "ZrO2", "r²SCAN+rVV10": 26.0, "r²SCAN": 27.3, "PBEsol": 27.3, "LDA": 25.2, "HSE06": 26.3}], "agreement": {"margin": 0.3, "all methods": {"on_each_member's_sign": {"agree": 3, "disagree": 0}, "on_each_pair's_order": {"agree": 3, "disagree": 0}}, "r²SCAN against r²SCAN+rVV10": {"on_each_member's_sign": {"agree": 3, "disagree": 0}, "on_each_pair's_order": {"agree": 3, "disagree": 0}, "mean_difference": 1.1, "mean_absolute_difference_as_percent_of_the_mean_size": 4.5, "mean_absolute_difference_in_changes_between_members_as_percent_of_their_mean_size": 11.4}, "PBEsol against r²SCAN+rVV10": {"on_each_member's_sign": {"agree": 3, "disagree": 0}, "on_each_pair's_order": {"agree": 3, "disagree": 0}, "mean_difference": 1.3, "mean_absolute_difference_as_percent_of_the_mean_size": 5.4, "mean_absolute_difference_in_changes_between_members_as_percent_of_their_mean_size": 0.0}, "LDA against r²SCAN+rVV10": {"on_each_member's_sign": {"agree": 3, "disagree": 0}, "on_each_pair's_order": {"agree": 3, "disagree": 0}, "mean_difference": -0.433, "mean_absolute_difference_as_percent_of_the_mean_size": 1.8, "mean_absolute_difference_in_changes_between_members_as_percent_of_their_mean_size": 20.0}, "HSE06 against r²SCAN+rVV10": {"on_each_member's_sign": {"agree": 3, "disagree": 0}, "on_each_pair's_order": {"agree": 3, "disagree": 0}, "mean_difference": 0.167, "mean_absolute_difference_as_percent_of_the_mean_size": 0.7, "mean_absolute_difference_in_changes_between_members_as_percent_of_their_mean_size": 5.7}}}, {"quantity": "the polar phase's e33, in C/m²", "methods_and_checks": ["DFT, for one domain at 0 K, from structures that the learned potential PET-MAD proposed. Each functional has its own relaxations. Signs are for an axis along the polarisation, as counted from the fluorite structure. This quantity wasn't checked against measurements in HfO2 or ZrO2."], "members": [{"member": "Hf0.5Zr0.5O2", "r²SCAN+rVV10": -1.69, "r²SCAN": -1.6, "PBEsol": -1.55, "LDA": -1.73, "HSE06": -1.55}, {"member": "HfO2", "r²SCAN+rVV10": -1.56, "r²SCAN": -1.46, "PBEsol": -1.45, "LDA": -1.59, "HSE06": -1.46}, {"member": "ZrO2", "r²SCAN+rVV10": -1.89, "r²SCAN": -1.82, "PBEsol": -1.69, "LDA": -1.9, "HSE06": -1.72}], "agreement": {"margin": 0.015, "all methods": {"on_each_member's_sign": {"agree": 3, "disagree": 0}, "on_each_pair's_order": {"agree": 3, "disagree": 0}}, "r²SCAN against r²SCAN+rVV10": {"on_each_member's_sign": {"agree": 3, "disagree": 0}, "on_each_pair's_order": {"agree": 3, "disagree": 0}, "mean_difference": 0.0867, "mean_absolute_difference_as_percent_of_the_mean_size": 5.1, "mean_absolute_difference_in_changes_between_members_as_percent_of_their_mean_size": 9.1}, "PBEsol against r²SCAN+rVV10": {"on_each_member's_sign": {"agree": 3, "disagree": 0}, "on_each_pair's_order": {"agree": 3, "disagree": 0}, "mean_difference": 0.15, "mean_absolute_difference_as_percent_of_the_mean_size": 8.8, "mean_absolute_difference_in_changes_between_members_as_percent_of_their_mean_size": 27.3}, "LDA against r²SCAN+rVV10": {"on_each_member's_sign": {"agree": 3, "disagree": 0}, "on_each_pair's_order": {"agree": 3, "disagree": 0}, "mean_difference": -0.0267, "mean_absolute_difference_as_percent_of_the_mean_size": 1.6, "mean_absolute_difference_in_changes_between_members_as_percent_of_their_mean_size": 9.1}, "HSE06 against r²SCAN+rVV10": {"on_each_member's_sign": {"agree": 3, "disagree": 0}, "on_each_pair's_order": {"agree": 3, "disagree": 0}, "mean_difference": 0.137, "mean_absolute_difference_as_percent_of_the_mean_size": 8.0, "mean_absolute_difference_in_changes_between_members_as_percent_of_their_mean_size": 21.2}}}, {"quantity": "the polar phase's d33 with its plane clamped, in pm/V", "methods_and_checks": ["DFT, for one domain at 0 K, from structures that the learned potential PET-MAD proposed. Each functional has its own relaxations. Signs are for an axis along the polarisation, as counted from the fluorite structure. This quantity wasn't checked against measurements in HfO2 or ZrO2."], "members": [{"member": "Hf0.5Zr0.5O2", "r²SCAN+rVV10": -4.62, "r²SCAN": -4.34, "PBEsol": -4.37, "LDA": -4.72, "HSE06": -4.09}, {"member": "HfO2", "r²SCAN+rVV10": -4.11, "r²SCAN": -3.85, "PBEsol": -3.97, "LDA": -4.22, "HSE06": -3.79}, {"member": "ZrO2", "r²SCAN+rVV10": -5.35, "r²SCAN": -5.17, "PBEsol": -4.91, "LDA": -5.36, "HSE06": -4.72}], "agreement": {"margin": 0.05, "all methods": {"on_each_member's_sign": {"agree": 3, "disagree": 0}, "on_each_pair's_order": {"agree": 3, "disagree": 0}}, "r²SCAN against r²SCAN+rVV10": {"on_each_member's_sign": {"agree": 3, "disagree": 0}, "on_each_pair's_order": {"agree": 3, "disagree": 0}, "mean_difference": 0.24, "mean_absolute_difference_as_percent_of_the_mean_size": 5.1, "mean_absolute_difference_in_changes_between_members_as_percent_of_their_mean_size": 8.1}, "PBEsol against r²SCAN+rVV10": {"on_each_member's_sign": {"agree": 3, "disagree": 0}, "on_each_pair's_order": {"agree": 3, "disagree": 0}, "mean_difference": 0.277, "mean_absolute_difference_as_percent_of_the_mean_size": 5.9, "mean_absolute_difference_in_changes_between_members_as_percent_of_their_mean_size": 24.2}, "LDA against r²SCAN+rVV10": {"on_each_member's_sign": {"agree": 3, "disagree": 0}, "on_each_pair's_order": {"agree": 3, "disagree": 0}, "mean_difference": -0.0733, "mean_absolute_difference_as_percent_of_the_mean_size": 1.6, "mean_absolute_difference_in_changes_between_members_as_percent_of_their_mean_size": 8.1}, "HSE06 against r²SCAN+rVV10": {"on_each_member's_sign": {"agree": 3, "disagree": 0}, "on_each_pair's_order": {"agree": 3, "disagree": 0}, "mean_difference": 0.493, "mean_absolute_difference_as_percent_of_the_mean_size": 10.5, "mean_absolute_difference_in_changes_between_members_as_percent_of_their_mean_size": 25.0}}}, {"quantity": "the tetragonal phase's mean static permittivity", "methods_and_checks": ["DFT, for one domain at 0 K, from structures that the learned potential PET-MAD proposed. Each functional has its own relaxations. Against measurements, the static permittivity of stress-free cells in r²SCAN+rVV10 had errors of −31 to +145% (8 values) in HfO2 and its alloys and −11 to +27% (6 values) in ZrO2 and its alloys."], "members": [{"member": "Hf0.5Zr0.5O2", "r²SCAN+rVV10": 37.3, "r²SCAN": 43.6, "PBEsol": 38.8, "LDA": 34.2, "HSE06": 39.6}, {"member": "HfO2", "note": "In every method the tetragonal cell has distorted with the cell's own period, and only 79% of the Hf and Zr that could have eight bonds keep them. That can halve its permittivity.", "r²SCAN+rVV10": 41.4, "r²SCAN": 66.6, "PBEsol": 42.4, "LDA": 34.6, "HSE06": 47.4}, {"member": "ZrO2", "r²SCAN+rVV10": 35.6, "r²SCAN": 38.7, "PBEsol": 37.8, "LDA": 34.3, "HSE06": 37.7}], "agreement": {"margin": 0.3, "all methods": {"on_each_member's_sign": {"agree": 3, "disagree": 0}, "on_each_pair's_order": {"agree": 1, "disagree": 0, "too_close_to_tell": 2}}, "r²SCAN against r²SCAN+rVV10": {"on_each_member's_sign": {"agree": 3, "disagree": 0}, "on_each_pair's_order": {"agree": 3, "disagree": 0}, "mean_difference": 11.5, "mean_absolute_difference_as_percent_of_the_mean_size": 30.3, "mean_absolute_difference_in_changes_between_members_as_percent_of_their_mean_size": 381.0}, "PBEsol against r²SCAN+rVV10": {"on_each_member's_sign": {"agree": 3, "disagree": 0}, "on_each_pair's_order": {"agree": 3, "disagree": 0}, "mean_difference": 1.57, "mean_absolute_difference_as_percent_of_the_mean_size": 4.1, "mean_absolute_difference_in_changes_between_members_as_percent_of_their_mean_size": 20.7}, "LDA against r²SCAN+rVV10": {"on_each_member's_sign": {"agree": 3, "disagree": 0}, "on_each_pair's_order": {"agree": 1, "disagree": 0, "too_close_to_tell": 2}, "mean_difference": -3.73, "mean_absolute_difference_as_percent_of_the_mean_size": 9.8, "mean_absolute_difference_in_changes_between_members_as_percent_of_their_mean_size": 94.8}, "HSE06 against r²SCAN+rVV10": {"on_each_member's_sign": {"agree": 3, "disagree": 0}, "on_each_pair's_order": {"agree": 3, "disagree": 0}, "mean_difference": 3.47, "mean_absolute_difference_as_percent_of_the_mean_size": 9.1, "mean_absolute_difference_in_changes_between_members_as_percent_of_their_mean_size": 67.2}}}, {"quantity": "the monoclinic phase's mean static permittivity", "methods_and_checks": ["DFT, for one domain at 0 K, from structures that the learned potential PET-MAD proposed. Each functional has its own relaxations. Against measurements, the static permittivity of stress-free cells in r²SCAN+rVV10 had errors of −31 to +145% (8 values) in HfO2 and its alloys and −11 to +27% (6 values) in ZrO2 and its alloys."], "members": [{"member": "Hf0.5Zr0.5O2", "r²SCAN+rVV10": 19.4, "r²SCAN": 19.7, "PBEsol": 20.2, "LDA": 19.2, "HSE06": 18.9}, {"member": "HfO2", "r²SCAN+rVV10": 18.4, "r²SCAN": 18.8, "PBEsol": 19.3, "LDA": 18.4, "HSE06": 18.1}, {"member": "ZrO2", "r²SCAN+rVV10": 20.4, "r²SCAN": 20.7, "PBEsol": 21.2, "LDA": 20.0, "HSE06": 19.9}], "agreement": {"margin": 0.2, "all methods": {"on_each_member's_sign": {"agree": 3, "disagree": 0}, "on_each_pair's_order": {"agree": 3, "disagree": 0}}, "r²SCAN against r²SCAN+rVV10": {"on_each_member's_sign": {"agree": 3, "disagree": 0}, "on_each_pair's_order": {"agree": 3, "disagree": 0}, "mean_difference": 0.333, "mean_absolute_difference_as_percent_of_the_mean_size": 1.7, "mean_absolute_difference_in_changes_between_members_as_percent_of_their_mean_size": 5.0}, "PBEsol against r²SCAN+rVV10": {"on_each_member's_sign": {"agree": 3, "disagree": 0}, "on_each_pair's_order": {"agree": 3, "disagree": 0}, "mean_difference": 0.833, "mean_absolute_difference_as_percent_of_the_mean_size": 4.3, "mean_absolute_difference_in_changes_between_members_as_percent_of_their_mean_size": 5.0}, "LDA against r²SCAN+rVV10": {"on_each_member's_sign": {"agree": 3, "disagree": 0}, "on_each_pair's_order": {"agree": 3, "disagree": 0}, "mean_difference": -0.2, "mean_absolute_difference_as_percent_of_the_mean_size": 1.0, "mean_absolute_difference_in_changes_between_members_as_percent_of_their_mean_size": 20.0}, "HSE06 against r²SCAN+rVV10": {"on_each_member's_sign": {"agree": 3, "disagree": 0}, "on_each_pair's_order": {"agree": 3, "disagree": 0}, "mean_difference": -0.433, "mean_absolute_difference_as_percent_of_the_mean_size": 2.2, "mean_absolute_difference_in_changes_between_members_as_percent_of_their_mean_size": 10.0}}}]}